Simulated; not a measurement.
{"formula": "Sc3RuGa2", "space_group": "P4/mmm", "property": "optical response and colour of a metal", "method": {"name": "r²SCAN", "program": "dft", "known_error": "In our tests on 21 metals, its reflectance near 633 nm missed the measured one by 4 percentage points in the median, but by 19 to 28 in copper, TiN and AuAl₂, and in an earlier test by 38 in VN."}, "notes": ["The spectrum is that of independent particles, without local fields or spin–orbit coupling. The free electrons' damping isn't calculated, but taken as 0.1 eV. The transitions between bands are smeared by 0.1 eV, and their lifetimes, which would smooth peaks and dips, are left out.", "A reflectance is a flat surface's at normal incidence, and the colour is that of its mirror reflection in daylight. They and ε are means over polarisations. The film is free-standing and has that mean ε, and the sunlight is AM1.5G. The sphere is far smaller than the wavelength, and a value for a range is a mean over photon energy.", "The lowest plasmon is taken as the first energy at which ε₁ rises through zero with an ε₂ under 2, or under 5 if that zero is sharp. The strongest peak of energy loss can lie far higher. Over 8 eV ε₁ often grazes zero, so the plasmon can be many eV wide, and another zero could have counted. Its energy hasn't been tested against measurement."], "structure": {"cell": {"a": 3.304, "c": 9.819}, "sites": [["Sc", "1a", 0, 0, 0], ["Sc", "2g", 0, 0, 0.3474], ["Ru", "1d", 0.5, 0.5, 0.5], ["Ga", "2h", 0.5, 0.5, 0.1765]], "relaxed_in": "r²SCAN", "starting_structure": "a calculated one from the Open Quantum Materials Database"}, "values": {"unscreened_plasma_energy_of_free_electrons_eV": 3.89, "least_unscreened_plasma_energy_over_polarisations_eV": 3.83, "polarisation_of_plasmon_and_onset": "none, as they are those of the mean ε", "lowest_plasmon_eV": 14.08, "interband_onset_eV": null, "reflectance_percent": {"450 nm": 53, "550 nm": 57, "633 nm": 57, "650 nm": 57}, "permittivity_at_633_nm": {"ε1": 5.0, "ε2": 29}, "interband_ε2": {"0.5 eV": 19, "0.75 eV": 12, "1 eV": 14, "1.25 eV": 20, "1.5 eV": 31, "2 eV": 28, "3 eV": 17, "5 eV": 9.5}, "colour_CIELAB": {"L*": 80, "a*": -1, "b*": 3, "C*": 4}, "sunlight_absorbed_by_an_opaque_piece_percent": 45, "daylight_through_a_10_nm_film_percent": 17, "width_of_hyperbolic_range_eV": 0.0, "absorption_of_a_small_sphere_in_water_um2_per_um3": {"400 to 700 nm": 12, "700 to 1350 nm": 3.4}, "mean_interband_ε2_from_800_to_2500_nm": 18}, "ground_state": {"method": "r²SCAN", "program": "dft", "energy_above_hull_meV_per_atom": 0, "magnetic_order": "none"}, "notes_on_the_results": {"notes": ["The free electrons' plasma energy is 3.89 eV (3.9 across c and 3.8 along c). The mean ε₁ first rises through zero at 0.76 eV, but with an ε₂ of 15 that is too damped to count as a plasmon. The lowest zero that is sharp, or has little loss, is the plasmon at 14.08 eV.", "Up to 8 eV, the mean ε₂ of the transitions between bands has a local peak of 32 at 1.7 eV. It is already over 1 at 0.3 eV, the lowest energy that is looked at, so no onset is given. A clear window, in which it stays under 1 just above the plasmon, is looked for only where the plasmon lies under 5 eV.", "The absorption of a small sphere of it in water has no strong, clear peak between 0.5 and 5 eV, but rises to 56 μm² per μm³ by 5 eV. The sphere's plasmon needs ε₁ near −3.5 and a small ε₂.", "From 3.43 eV to 3.91 eV, ε₁ is negative for one polarisation and positive for another, and that is the widest of several such stretches. But to count as hyperbolic it has to be larger in size than ε₂ in both, and no such range is 0.05 eV wide. Within that stretch it comes nearest at 3.64 eV, where ε is −1.6 + 13i across c and 0.84 + 14i along c."]}, "run_times": {"this_property": ["r²SCAN single point with independent-particle optics (6 atoms, 588 k-points, 147-point k-mesh for the optics, 91 bands, k·p interpolation between the k-points): 40 s on 4 vCPUs (AMD EPYC)."]}}